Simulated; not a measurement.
{"formula": "Ba3ZrSn2O9", "space_group": "P-3m1", "property": "orbital make-up of the electronic states", "method": {"name": "r²SCAN, with Löwdin's projections of the states", "program": "our DFT code", "known_error": "In our tests on 61 crystals, our DFT code and VASP agreed within 0.05 eV on a centre and 1 point on a share nine times in ten, but another choice of orbitals often changes a share by 10 to 60% of itself, and typically moves a centre by 0.1 eV, or by 0.3 for an early metal's d and 0.7 for a metal's p."}, "notes": ["Our DFT code projects the states on free atoms' orbitals, made orthogonal by Löwdin's method, and our own script averages over energy, so counts and shares are approximate.", "A shell's centre is the mean energy of the middle 80% of its filled states, over all its element's atoms, and its marks are the means around their 10% and 90% points. Its count includes its share of the bonds, so a formally empty shell has one too.", "What a shell has below the lowest energy that is counted, as in the 2s bands of N, O and F, is left out, so its count can be short.", "Energies are from the valence-band top, and states are counted down to −12 eV, or −17 for Ba 5p and Sn 5s. A shell may have gaps between its marks, so its centre is a mean and needn't be a level. Weight in a distant band can pull a mark far out, and the centre too.", "The shares of the highest filled and the lowest empty state are means over any states that are degenerate with them. Those within 0.3 eV can differ, since a flatter band nearby can outweigh that state.", "The rest of the states lies in shells that aren't named, such as most elements' outer s, or in no orbital, as between the atoms. Most metals' empty p shells aren't projected on, so their neighbours' counts and shares take in part of that weight.", "The empty d shell of Ba is projected on for the shares, and not for the counts.", "The d shell of Ba is wide enough to take in part of the neighbours' states, so its weight in the filled states can be too high.", "These states are calculated without spin–orbit coupling, which would split Ba 5p and Sn 5p.", "The remaining notes are on the crystal's structure and ground state.", "The gap in r²SCAN is typically 20 to 30% too narrow, by our tests."], "values": {"filled_shells": {"Ba 5p": {"electrons_per_atom": 5.9, "centre_eV": -10.37, "lower_mark_eV": -10.6, "upper_mark_eV": -9.4}, "Zr 4d": {"electrons_per_atom": 1.9, "centre_eV": -2.75, "lower_mark_eV": -5.5, "upper_mark_eV": -1.6}, "Sn 5s": {"electrons_per_atom": 0.6, "centre_eV": -6.35, "lower_mark_eV": -7.3, "upper_mark_eV": -4.7}, "Sn 5p": {"electrons_per_atom": 0.9, "centre_eV": -3.67, "lower_mark_eV": -6.0, "upper_mark_eV": -1.8}, "O 2p": {"electrons_per_atom": 5.2, "centre_eV": -1.67, "lower_mark_eV": -4.4, "upper_mark_eV": -0.4}}, "shares_within_0.3_eV_of_the_valence_band_top_percent": {"O 2p": 97, "Ba 5d": 2, "the rest": 1}, "shares_within_0.3_eV_of_the_conduction_band_bottom_percent": {"Sn 5s": 43, "O 2p": 17, "Sn 5p": 6, "Zr 4d": 2, "the rest": 33}, "shares_of_the_highest_filled_state_percent": {"O 2p": 99, "the rest": 1}, "shares_of_the_lowest_empty_state_percent": {"Sn 5s": 43, "O 2p": 13, "Sn 5p": 6, "Zr 4d": 2, "the rest": 36}}, "structure": {"cell": {"a": 5.875, "c": 7.197}, "sites": [["Ba", "1a", 0, 0, 0], ["Ba", "2d", "1/3", "2/3", 0.3302], ["Zr", "1b", 0, 0, 0.5], ["Sn", "2d", "1/3", "2/3", 0.8339], ["O", "3e", 0.5, 0, 0], ["O", "6i", 0.1677, 0.8323, 0.6683]], "relaxed_in": "r²SCAN", "starting_structure": "a calculated one from the Alexandria database"}, "ground_state": {"method": "r²SCAN", "program": "our DFT code", "energy_above_hull_meV_per_atom": 0, "magnetic_order": "none"}, "notes_on_the_results": {"notes": ["The highest energy at which Ba 5p holds most of the states is −10.12 eV, and the next band begins 2.45 eV above that."]}, "run_times": {"this_property": ["Our DFT code, r²SCAN single point with density of states, 2 runs (15 atoms, 100 k-points, 968-point k-mesh for the density of states): 15 to 19 s each on 16 vCPUs (AMD EPYC).", "Of these, the runs added for the analysis of the shells (methods run: r²SCAN) used 4.0 vCPU-minutes.", "Of these, the runs added for the analysis of the band edges (methods run: r²SCAN) used 5.1 vCPU-minutes.", "A calculation may also rest on runs that weren't added for it."]}}